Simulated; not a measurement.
{"formula": "RbCuCoCl4", "space_group": "P2_1/m", "property": "magnetic ground state among collinear orders", "method": {"name": "r²SCAN+U+rVV10 (U = 2.3 eV on Co)", "program": "dft", "known_error": "On oxides and halides with a U in our tests, it told rightly whether a magnet has a net moment or is an antiferromagnet in 158 of 184, missed measured ordered moments by 0.3 μB on average, and gave an order to 10 of 11 that really have none. Its competing phases and elements may have used any of our builds. Put on one zero, their energies agreed within 0.13 meV per atom in nine of ten, but about one magnetic run in fifty ended in another state."}, "notes": ["The moments are spins alone, and a site's is that within a sphere whose radius is about 0.4 of its atom's shortest bond.", "A label such as Cl1 counts that element's sites, in the structure's order.", "r²SCAN binds monovalent Cu in halides too weakly against divalent Cu and the metal, by 0.3 to 0.5 eV for each Cu atom in our tests against measurement. So it makes the real CuCl, CuBr and CuI unstable, and halides with less Cu too stable.", "In our tests on five chlorides and bromides, the gap in r²SCAN with a U was up to 1.5 eV too narrow."], "caution": "Some of these results are doubtful; see the notes after them.", "values": {"magnetic_order": "antiferromagnetic", "kind_of_order_is_decided_in_this_method": true, "net_moment_μB_per_formula_unit": 0.0, "site_moments_μB": {"Cu": [0.05, -0.05], "Co": [2.54, -2.54], "Cl1": [0.04, -0.04], "Cl2": [0.05, -0.05], "Cl3": [0.05, -0.05]}, "list_of_orders": [{"order": "spins opposed in half of the Co–Co pairs at 5.45 Å, half at 5.53 Å, none at 5.79 Å and half at 6.47 Å", "energy_meV_per_magnetic_atom": -1.0}, {"order": "the ground state's order (spins opposed in all of the Co–Co pairs at 5.45 Å, all at 5.53 Å, none at 5.79 Å and all at 6.47 Å)", "energy_meV_per_magnetic_atom": -0.9}, {"order": "spins opposed in none of the Co–Co pairs at 5.45 Å, none at 5.53 Å, none at 5.79 Å and all at 6.47 Å", "energy_meV_per_magnetic_atom": -0.7}, {"order": "spins opposed in half of the Co–Co pairs at 5.45 Å, half at 5.53 Å, all at 5.79 Å and half at 6.47 Å", "energy_meV_per_magnetic_atom": -0.3}, {"order": "parallel spins", "energy_meV_per_magnetic_atom": 0}]}, "structure": {"cell": {"a": 5.787, "b": 7.025, "c": 8.869, "beta": 106.65}, "sites": [["Rb", "2e", 0.2333, 0.25, 0.405], ["Cu", "2e", 0.6619, 0.25, 0.8492], ["Co", "2e", 0.1642, 0.25, 0.8194], ["Cl", "2e", 0.0189, 0.25, 1.0305], ["Cl", "2e", 0.8218, 0.25, 0.6072], ["Cl", "4f", 0.3921, -0.0002, 0.7792]], "relaxed_in": "r²SCAN+U+rVV10 (U = 2.3 eV on Co)", "starting_structure": "a calculated one from the Alexandria database"}, "ground_state": {"method": "r²SCAN+U+rVV10", "program": "dft", "energy_above_hull_meV_per_atom": 62}, "notes_on_the_results": {"notes": ["By their coarse meshes of k-points, the list's energies can be several meV off.", "Spins are opposed in all of the Co–Co pairs at 5.45 Å and in all at 5.53 Å. The spins form alternating (010) layers, 3.5 Å apart.", "This is the lowest state found from 16 collinear starts. The list's distances and energies, per Co, are from rougher runs with fewer k-points, on the structure relaxed from parallel spins. With the full k-points, and relaxed only where that promised a gain, this state lies 0.9 meV per Co below parallel spins. Relaxing this order promised next to no gain, so its structure is the one to which the parallel start relaxed. The order that is lowest in the list has no final run to set against this one, so the pattern of the opposed spins is in doubt. The list leaves out further states, from −0.3 up.", "The electrons with a U may settle in several states, and this is the lowest that a search found in this cell."]}}